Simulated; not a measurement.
{"formula": "Mg2ZrSnO6", "space_group": "R3", "property": "dielectric response", "method": {"name": "r²SCAN perturbation theory, at 0 K", "program": "dft", "known_error": "In our tests against measurements, in r²SCAN, electronic permittivities under 5, in transition metals' compounds, were typically 10% off (4 crystals), and static ones under 20 were 4% off (85, mostly measured at room temperature)."}, "notes": ["The indices and the reflectance, at normal incidence, hold well below the gap and above the vibrations, and the polarisability is by Clausius and Mossotti's relation. A single permittivity is a mean over directions, and the single index and the reflectance follow from the mean electronic permittivity. The principal indices are listed lowest first, and the birefringence is their spread.", "Tensors have x along a and y in the plane of a and b, and a Born tensor is that of the atom at its site's listed position, with a row for each direction of the field. An element's sites are numbered in the structure's order.", "The listed frequencies are harmonic, at Γ and transverse, with each degenerate set given once. Stability away from Γ wasn't calculated.", "The static permittivity is for a cell that keeps its shape, so it leaves out any part from a piezoelectric strain.", "The values leave out spin–orbit coupling.", "The remaining notes are on the crystal's structure and ground state.", "The gap in r²SCAN is typically 20 to 30% too narrow, by our tests."], "values": {"static_permittivity": 14.1, "electronic_permittivity": 3.84, "ionic_permittivity": 10.3, "refractive_index": 1.96, "principal_refractive_indices": [1.945, 1.967, 1.967], "birefringence": 0.022, "reflectance_below_the_gap": 0.105, "electronic_polarisability_Å3_per_formula_unit": 13.2, "static_permittivity_tensor": [[13.3, 0, 0], [0, 13.3, 0], [0, 0, 15.8]], "electronic_permittivity_tensor": [[3.87, 0, 0], [0, 3.87, 0], [0, 0, 3.78]], "born_charges_e": [{"site": "Mg1", "mean": 2.07, "tensor": [[2.07, -0.21, 0], [0.21, 2.07, 0], [0, 0, 2.07]]}, {"site": "Mg2", "mean": 2.05, "tensor": [[2.13, 0.16, 0], [-0.16, 2.13, 0], [0, 0, 1.89]]}, {"site": "Zr", "mean": 5.21, "tensor": [[5.29, -0.61, 0], [0.61, 5.29, 0], [0, 0, 5.05]]}, {"site": "Sn", "mean": 4.36, "tensor": [[4.29, 0.6, 0], [-0.6, 4.29, 0], [0, 0, 4.49]]}, {"site": "O1", "mean": -2.24, "tensor": [[-1.9, -0.12, 0.04], [-0.19, -2.52, -0.76], [0.05, -0.72, -2.29]]}, {"site": "O2", "mean": -2.32, "tensor": [[-2.45, 0.56, -0.57], [0.59, -2.32, 0.6], [-0.58, 0.74, -2.2]]}], "infrared_active_frequencies_cm-1": [196, 222, 252, 260, 295, 296, 308, 356, 366, 416, 418, 452, 455, 513, 536, 558, 612, 723], "permittivity_that_each_adds": [0.06, 0.82, 1.98, 1.63, 0.09, 1.25, 0.07, 0.11, 0.93, 1.46, 0.01, 0.14, 0.69, 0.04, 0.33, 0.43, 0.25, 0.0], "other_optical_frequencies_cm-1": [], "highest_polar_longitudinal_frequency_cm-1": 745}, "structure": {"cell": {"a": 5.262, "c": 14.176}, "sites": [["Mg", "3a", 0, 0, 0], ["Mg", "3a", 0, 0, 0.4961], ["Zr", "3a", 0, 0, 0.2098], ["Sn", "3a", 0, 0, 0.7063], ["O", "9b", 0.0338, 0.3601, 0.7713], ["O", "9b", 0.0349, 0.6695, 0.2725]], "relaxed_in": "r²SCAN", "starting_structure": "a calculated one from the Alexandria database"}, "ground_state": {"method": "r²SCAN", "program": "dft", "energy_above_hull_meV_per_atom": 35, "magnetic_order": "none"}, "notes_on_the_results": {"notes": ["Of the 10.3 that the ions add to the mean permittivity, 1.98 comes from the vibration at 252 cm⁻¹ (kinetic energy 50% O, 22% Sn, 15% Zr and 13% Mg), 1.63 from that at 260 cm⁻¹ (77% O and 17% Mg) and 1.46 from that at 416 cm⁻¹ (53% O and 46% Mg). The lowest vibration that adds 0.1 or more is at 222 cm⁻¹ (48% Zr, 34% Sn and 10% O), and adds 0.82. The polar vibrations' mean frequency, weighted by what each adds and taken over inverse squares, is 303 cm⁻¹.", "The lowest optical vibration's kinetic energy is 38% Zr, 32% Mg and 27% Sn, and the highest one's 100% O."]}, "run_times": {"this_property": ["r²SCAN DFPT Γ-point phonons, permittivity and Born charges with their ground state (10 atoms, 98 k-points, further k-points of its own for the field's response): 14 s on 16 vCPUs (AMD EPYC)."]}}